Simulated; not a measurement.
{"formula": "HfTi2Zn3", "space_group": "P4/mmm", "property": "relaxed structure and formation energy", "method": {"name": "r²SCAN", "program": "dft", "known_error": "On alloys and other crystals with few anions or none in our tests, it missed measured formation enthalpies by 0.05 eV per atom and volumes by 1.5% on average. Its competing phases and elements may have used any of our builds. Put on one zero, their energies agreed within 0.13 meV per atom in nine of ten, but about one magnetic run in fifty ended in another state."}, "notes": ["A learned potential took the relaxation's first steps, and DFT finished it. No distortion of lower symmetry was looked for, except any that an order of spins or orbitals brings, so the crystal may be unstable against one.", "The values with spin–orbit coupling rest on a further run, with no atom moved and the spins started along c. All the others leave it out.", "The hull is built from a list of measured and predicted phases of these elements, in the same method. Most of those were relaxed by a learned potential and then loosely by DFT, which in a few left the potential's cell as it was.", "In our tests the cohesive energies of 22 transition metals missed by 0.4 eV per atom on average, and a compound carries its elements' errors in proportion.", "The states at the Fermi level are averaged over about 0.1 eV.", "A label such as Zn1 counts that element's sites, in the structure's order.", "The formation energy is relative to hcp Hf, ω-Ti (lower in r²SCAN than its usual form) and hcp Zn.", "Our list of phases has no other structure of this formula, so none was compared."], "caution": "Some of these results are doubtful; see the notes after them.", "values": {"formation_energy_eV_per_atom": -0.228, "energy_above_hull_meV_per_atom": 29, "cohesive_energy_eV_per_atom": 3.59, "band_gap_eV": 0.0, "states_at_fermi_level_per_eV_per_atom": 0.24, "unenhanced_sommerfeld_coefficient_mJ_per_K2_per_mol_of_atoms": 0.56, "density_g_per_cm3": 8.12, "volume_Å3_per_atom": 16.04, "magnetic_order": "antiferromagnetic", "kind_of_order_is_decided_in_this_method": false, "net_moment_μB_per_formula_unit": 0.0, "formation_energy_with_spin_orbit_eV_per_atom": -0.229, "band_gap_with_spin_orbit_eV": 0.0, "states_at_fermi_level_with_spin_orbit_per_eV_per_atom": 0.24, "dimensions_of_bonding": 3, "is_polar": false, "nearest_neighbours_Å": {"Ti–Zn": 2.7, "Hf–Zn": 2.84}, "neighbours": {"Hf": "8 Zn at 2.84 Å, 4 Hf at 3.18 Å and 2 Ti at 3.24 Å", "Ti": "8 Zn (4 at 2.70 and 4 at 2.71 Å), 5 Ti (1 at 3.04 and 4 at 3.18 Å) and 1 Hf at 3.24 Å", "Zn1": "8 Ti at 2.71 Å and 6 Zn (2 at 3.02 and 4 at 3.18 Å)", "Zn2": "4 Ti at 2.70 Å, 4 Hf at 2.84 Å and 5 Zn (1 at 3.02 and 4 at 3.18 Å)"}, "lowest_mixture_of_other_formulas": [{"formula": "TiZn", "space_group": "P4/mmm", "share_of_atoms": 0.667, "formation_energy_eV_per_atom": -0.263, "structure_is_by_analogy": true}, {"formula": "Hf6Zn7", "space_group": "R-3m", "share_of_atoms": 0.271, "formation_energy_eV_per_atom": -0.256, "structure_is_from": "OQMD"}, {"formula": "Hf2Zn", "space_group": "I4/mmm", "share_of_atoms": 0.062, "formation_energy_eV_per_atom": -0.202, "structure_is_from": "the Materials Project"}], "energy_above_that_mixture_meV_per_atom": 29}, "structure": {"cell": {"a": 3.181, "c": 9.508}, "sites": [["Hf", "1a", 0, 0, 0], ["Ti", "2g", 0, 0, 0.3404], ["Zn", "1d", 0.5, 0.5, 0.5], ["Zn", "2h", 0.5, 0.5, 0.1825]], "relaxed_in": "r²SCAN", "before_relaxation": {"source": "a calculated one from the Alexandria database", "space_group": "P4/mmm", "cell": {"a": 3.198, "c": 9.598}, "sites": [["Hf", "1a", 0, 0, 0], ["Ti", "2g", 0, 0, 0.3401], ["Zn", "1d", 0.5, 0.5, 0.5], ["Zn", "2h", 0.5, 0.5, 0.1827]]}}, "notes_on_the_results": {"notes": ["The magnetic order is undecided, since the lowest states are too close to rank with confidence. Only some starts reach its moments, and DFT often gives such a metal moments that the real one lacks, so this one's may not be real.", "It has no gap, as the valence and conduction bands overlap, by at least 0.25 eV.", "With spin–orbit coupling it has no gap, as the valence and conduction bands overlap by at least 0.24 eV. Without it there is none, as they overlap by at least 0.25 eV. The two overlaps come from different k-points, so a change in them needn't all be the coupling's."]}, "run_times": {"relaxation_and_ground_state": ["The learned potential PET-MAD, first guess at the structure, which DFT may not use (6 atoms): 17 s on 4 vCPUs (AMD EPYC).", "r²SCAN single point, 20 runs: from 6 s (6 atoms, 324 k-points, light settings) to 43 s (12 atoms, 192 k-points, spin-polarised, light settings) on 4 vCPUs (AMD EPYC), summing to 6.3 min.", "r²SCAN single point (12 atoms, 486 k-points, spin-polarised): 32 s on 16 vCPUs (AMD EPYC).", "r²SCAN relaxation (6 atoms, 384 k-points, 5 steps): 11 s on 4 vCPUs (AMD EPYC).", "r²SCAN relaxation, 2 runs (5 steps): 9 s (6 atoms, 972 k-points) and 40 s (12 atoms, 486 k-points, spin-polarised) on 16 vCPUs (AMD EPYC).", "r²SCAN single point with band energies, 4 runs (12 atoms, 486 k-points, spin-polarised): from 22 s (bands at 10 k-points) to 50 s (bands at 643 k-points) on 16 vCPUs (AMD EPYC), summing to 2.3 min.", "r²SCAN single point with density of states (12 atoms, 135 k-points, 1,080-point k-mesh for the density of states, spin-polarised): 18 s on 16 vCPUs (AMD EPYC).", "r²SCAN+SOC single point with density of states (12 atoms, 135 k-points, 1,080-point k-mesh for the density of states): 1.7 min on 16 vCPUs (AMD EPYC).", "r²SCAN+SOC single point with band energies (12 atoms, 135 k-points, bands at 12 k-points): 26 s on 16 vCPUs (AMD EPYC).", "Together these used 2.1 vCPU-hours."]}}